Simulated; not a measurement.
{"material": "amorphous Ti₀.₉Zr₀.₁O₂ on GaSb", "family": "amorphous insulators on silicon, germanium and other cubic channels", "design": {"channel": "GaSb", "host": "Ti", "guest": "Zr", "share": 0.1, "nitrogen": 0}, "what": "one periodic stack of amorphous Ti₀.₉Zr₀.₁O₂ and GaSb(001), with two interfaces", "formula": "Ga48Ti47Zr5O116Sb40", "method": "A stack is periodic, with two abrupt interfaces on GaSb(001), and has no native oxide, interlayer, hydrogen or fixed charge. Both of the channel's faces end in Ga. The insulator has just enough extra anions to take the electrons of the faces' cut bonds. The insulator was melted and quenched between the faces by the learned potential PET-MAD, with every mass set to 25 u, under restraints that keep the channel whole, its back bonds free of anions, the anions apart and the film unpolarised. Then r²SCAN relaxed it for up to about eight steps at one k-point, with the channel's inner planes held, and lined up the two sides by the potentials at their atoms. The insulator's edges are medians over 6 cells of the glass alone, which PET-MAD quenched and r²SCAN relaxed. They are from PBE0 with 1/ε∞ of exact exchange, in one snapshot of PET-MAD's zero-point and 300 K vibrations. The channel's edges are HSE06's at r²SCAN's lattice, with the valence edge raised as spin–orbit coupling raises r²SCAN's. The code is our DFT code, but for the channel's lattice and spin–orbit shift and the glass's ε∞, which are VASP's.", "check_against_measurements": {"summary": "This method failed its check, against internal photoemission from one group on 12 channels and photoemission from seven groups on silicon. Between channels, a change in the insulator's conduction edge over the channel's valence edge was 0.68 eV off (root mean square), where 0.5 was allowed and predicting no change gives 0.70. A change of insulator was 0.69 eV off for electrons, against 0.64, and 0.87 for holes, against 0.92. Without silica, both were about twice as far off as predicting no change. Against internal photoemission, the conduction edges of insulators other than silica lay 0.5 eV too low on silicon, on average, and 0.5 eV too high on germanium. Barriers for holes were 0.7 eV too high on average, and Al₂O₃'s and HfO₂'s on silicon 0.9 to 2.3 eV too high. Nine of the alloy channels weren't compared, SiGe among them. The channel's gap, which the barrier for electrons subtracts, is unchecked, as are the density, the permittivity and the bonds.", "properties": {}}, "caveats": ["The potential feels no long-range field, and it sets where the ions near the interface end up, and so the interface's dipole. Melting eight pairs again in r²SCAN moved their mean barriers by up to 0.7 eV, and the standard errors leave that out.", "A stack has a gap if r²SCAN gives it over 0.3 eV at its one k-point. The others are averaged in, and the mean is unsound if they are the majority.", "By our own rule, a cell is partly crystallised if its cations' strongest Bragg peak is over half a perfect crystal's. Glassy ones have 0.15 to 0.4 of it, and some lie between.", "The hybrid's gaps of these glasses can miss those of real films by about 2 eV either way. Silica's is 9.9 eV against a measured 8.9 (Afanas'ev and Stesmans, 2000)."], "this_stack": {"electron_barrier_ev": 0.785, "hole_barrier_ev": 3.534, "r2scan_gap_at_one_k_point_ev": 0.7}, "mean_of_all_stacks": {"electron_barrier_ev": 0.748, "hole_barrier_ev": 3.571, "percent_with_a_gap": 90.0}, "partly_crystallised": false, "strongest_bragg_peak_of_the_cations": 0.208, "mean_atom_of_the_channel_faces": {"bonds_to_insulator_anions": 1.938, "bonds_to_insulator_cations": 0.062, "bonds_along_the_face": 0.0, "share_with_under_four_bonds": 0.062}, "largest_force_left_ev_angstrom": 0.075, "quench_ps": 13.8, "structure_from_learned_potential": {"lattice_angstrom": [[12.272, 0.0, 0.0], [0.0, 12.272, 0.0], [0.0, 0.0, 32.786]], "sites_fractional": [["Ga", 0.0112, 0.0337, 0.4742], ["Ga", 0.2356, 0.2039, 0.4737], ["Ga", 0.028, 0.5329, 0.4709], ["Ga", 0.2118, 0.7241, 0.4522], ["Ga", 0.521, 0.0295, 0.4652], ["Ga", 0.7184, 0.2313, 0.4726], ["Ga", 0.5012, 0.5037, 0.453], ["Ga", 0.704, 0.7179, 0.4736], ["Sb", 0.1292, 0.3704, 0.4291], ["Sb", 0.3704, 0.12, 0.4186], ["Sb", 0.1112, 0.8903, 0.422], ["Sb", 0.3702, 0.6295, 0.4134], ["Sb", 0.6277, 0.3659, 0.4176], ["Sb", 0.8713, 0.134, 0.4253], ["Sb", 0.6237, 0.8734, 0.4244], ["Sb", 0.8676, 0.6264, 0.427], ["Ga", 0.0016, 0.2545, 0.3778], ["Ga", 0.2457, 0.9963, 0.3735], ["Ga", 0.9916, 0.7491, 0.3769], ["Ga", 0.2419, 0.4898, 0.3748], ["Ga", 0.4954, 0.2478, 0.3733], ["Ga", 0.7528, 0.0003, 0.3772], ["Ga", 0.5039, 0.7569, 0.3732], ["Ga", 0.7525, 0.5015, 0.3755], ["Sb", 0.125, 0.125, 0.3275], ["Sb", 0.375, 0.375, 0.3275], ["Sb", 0.125, 0.625, 0.3275], ["Sb", 0.375, 0.875, 0.3275], ["Sb", 0.625, 0.125, 0.3275], ["Sb", 0.875, 0.375, 0.3275], ["Sb", 0.625, 0.625, 0.3275], ["Sb", 0.875, 0.875, 0.3275], ["Ga", 0.0, 0.0, 0.2807], ["Ga", 0.25, 0.25, 0.2807], ["Ga", 0.0, 0.5, 0.2807], ["Ga", 0.25, 0.75, 0.2807], ["Ga", 0.5, 0.0, 0.2807], ["Ga", 0.75, 0.25, 0.2807], ["Ga", 0.5, 0.5, 0.2807], ["Ga", 0.75, 0.75, 0.2807], ["Sb", 0.125, 0.375, 0.2339], ["Sb", 0.375, 0.125, 0.2339], ["Sb", 0.125, 0.875, 0.2339], ["Sb", 0.375, 0.625, 0.2339], ["Sb", 0.625, 0.375, 0.2339], ["Sb", 0.875, 0.125, 0.2339], ["Sb", 0.625, 0.875, 0.2339], ["Sb", 0.875, 0.625, 0.2339], ["Ga", 0.0, 0.25, 0.1872], ["Ga", 0.25, 0.0, 0.1872], ["Ga", 0.0, 0.75, 0.1872], ["Ga", 0.25, 0.5, 0.1872], ["Ga", 0.5, 0.25, 0.1872], ["Ga", 0.75, 0.0, 0.1872], ["Ga", 0.5, 0.75, 0.1872], ["Ga", 0.75, 0.5, 0.1872], ["Sb", 0.125, 0.125, 0.1404], ["Sb", 0.375, 0.375, 0.1404], ["Sb", 0.125, 0.625, 0.1404], ["Sb", 0.375, 0.875, 0.1404], ["Sb", 0.625, 0.125, 0.1404], ["Sb", 0.875, 0.375, 0.1404], ["Sb", 0.625, 0.625, 0.1404], ["Sb", 0.875, 0.875, 0.1404], ["Ga", 0.0065, 0.9935, 0.094], ["Ga", 0.2531, 0.2466, 0.0954], ["Ga", 0.9971, 0.5088, 0.0936], ["Ga", 0.2492, 0.7435, 0.0911], ["Ga", 0.5044, 0.002, 0.0917], ["Ga", 0.7557, 0.2449, 0.0923], ["Ga", 0.5025, 0.5003, 0.0917], ["Ga", 0.7471, 0.7535, 0.0927], ["Sb", 0.1364, 0.3834, 0.0518], ["Sb", 0.3783, 0.1324, 0.0475], ["Sb", 0.1207, 0.8694, 0.0443], ["Sb", 0.3817, 0.6292, 0.0431], ["Sb", 0.6344, 0.3759, 0.0472], ["Sb", 0.8965, 0.1257, 0.0473], ["Sb", 0.631, 0.8811, 0.0425], ["Sb", 0.8876, 0.6492, 0.0468], ["Ga", 0.0195, 0.2672, 0.0031], ["Ga", 0.2774, 0.9751, 0.0061], ["Ga", 0.9675, 0.8055, 0.9874], ["Ga", 0.282, 0.4683, 0.0017], ["Ga", 0.483, 0.2803, 0.0017], ["Ga", 0.7839, 0.9955, 0.9999], ["Ga", 0.4774, 0.784, 0.9963], ["Ga", 0.7448, 0.5319, 0.0099], ["Ti", 0.4539, 0.1111, 0.6883], ["Ti", 0.3792, 0.9413, 0.856], ["Zr", 0.8023, 0.3379, 0.7775], ["O", 0.7078, 0.8804, 0.8802], ["O", 0.9129, 0.2661, 0.9013], ["O", 0.8898, 0.3313, 0.9873], ["Ti", 0.601, 0.3036, 0.7256], ["O", 0.5315, 0.4198, 0.7493], ["O", 0.1484, 0.3521, 0.7046], ["O", 0.0974, 0.1373, 0.6896], ["O", 0.3782, 0.6027, 0.8981], ["O", 0.8375, 0.4225, 0.5862], ["O", 0.5657, 0.6816, 0.6931], ["Ti", 0.379, 0.1573, 0.7858], ["Ti", 0.3946, 0.4669, 0.9215], ["O", 0.7456, 0.3019, 0.5201], ["Ti", 0.3551, 0.9306, 0.6124], ["Ti", 0.5844, 0.7236, 0.7475], ["O", 0.3702, 0.0642, 0.5912], ["Ti", 0.7315, 0.9682, 0.6812], ["Ti", 0.4965, 0.8226, 0.6767], ["O", 0.1508, 0.3375, 0.7813], ["O", 0.9117, 0.0032, 0.8589], ["Ti", 0.4421, 0.7348, 0.8951], ["O", 0.7017, 0.3251, 0.8353], ["O", 0.4439, 0.4769, 0.505], ["Ti", 0.35, 0.6982, 0.5912], ["O", 0.6865, 0.7599, 0.5261], ["O", 0.2936, 0.1907, 0.8379], ["O", 0.274, 0.924, 0.7229], ["Zr", 0.6538, 0.6167, 0.9312], ["O", 0.0084, 0.5413, 0.7093], ["O", 0.3203, 0.156, 0.6777], ["Ti", 0.9802, 0.9155, 0.7383], ["Ti", 0.4629, 0.4962, 0.7882], ["O", 0.3908, 0.9855, 0.7971], ["O", 0.7367, 0.3505, 0.7104], ["O", 0.8541, 0.7226, 0.6634], ["O", 0.7413, 0.5254, 0.6614], ["Zr", 0.0719, 0.2116, 0.745], ["O", 0.9499, 0.7432, 0.7547], ["O", 0.4598, 0.9738, 0.664], ["O", 0.7329, 0.5073, 0.8765], ["O", 0.9357, 0.3684, 0.661], ["Ti", 0.1315, 0.6299, 0.6122], ["O", 0.105, 0.2771, 0.9551], ["Ti", 0.1361, 0.186, 0.5571], ["O", 0.4727, 0.0926, 0.7436], ["O", 0.6512, 0.8305, 0.7883], ["Ti", 0.1677, 0.108, 0.8397], ["O", 0.978, 0.0621, 0.7523], ["O", 0.3659, 0.7538, 0.6918], ["O", 0.4032, 0.3942, 0.9783], ["O", 0.626, 0.0404, 0.8107], ["O", 0.5042, 0.6365, 0.7801], ["Ti", 0.0602, 0.6404, 0.7453], ["O", 0.1027, 0.896, 0.7713], ["Ti", 0.9048, 0.0562, 0.8066], ["Ti", 0.2643, 0.3868, 0.7428], ["Ti", 0.4042, 0.2102, 0.8794], ["O", 0.1779, 0.6983, 0.72], ["Ti", 0.1267, 0.434, 0.9107], ["O", 0.1684, 0.5245, 0.8708], ["O", 0.0441, 0.0787, 0.5744], ["O", 0.309, 0.465, 0.7963], ["O", 0.8609, 0.917, 0.7804], ["O", 0.8734, 0.9112, 0.9636], ["O", 0.5447, 0.1932, 0.9628], ["O", 0.0999, 0.5582, 0.7895], ["O", 0.6774, 0.6909, 0.6126], ["Ti", 0.7111, 0.3572, 0.5688], ["O", 0.0314, 0.7357, 0.6149], ["Ti", 0.6177, 0.4023, 0.8732], ["O", 0.2106, 0.1053, 0.7737], ["Ti", 0.8267, 0.5437, 0.8353], ["O", 0.3722, 0.3674, 0.8846], ["Ti", 0.7881, 0.387, 0.6559], ["Ti", 0.6667, 0.09, 0.5906], ["O", 0.56, 0.2494, 0.8837], ["O", 0.8011, 0.5177, 0.9536], ["O", 0.0616, 0.8606, 0.6888], ["O", 0.3932, 0.594, 0.6319], ["O", 0.9374, 0.9623, 0.5142], ["O", 0.7056, 0.2992, 0.6216], ["Ti", 0.6439, 0.1804, 0.8318], ["O", 0.6691, 0.0095, 0.7292], ["O", 0.6591, 0.2364, 0.7692], ["O", 0.1172, 0.1269, 0.496], ["O", 0.107, 0.3368, 0.8634], ["O", 0.9085, 0.3921, 0.8292], ["Ti", 0.6416, 0.7893, 0.8459], ["O", 0.4866, 0.2057, 0.8173], ["O", 0.7738, 0.6976, 0.8233], ["O", 0.2312, 0.6274, 0.5709], ["Ti", 0.9103, 0.622, 0.9202], ["O", 0.5871, 0.6755, 0.8747], ["O", 0.7898, 0.5, 0.7833], ["O", 0.9757, 0.5048, 0.5218], ["O", 0.7434, 0.0773, 0.9536], ["O", 0.2379, 0.4777, 0.9464], ["O", 0.7088, 0.1115, 0.88], ["Ti", 0.54, 0.5593, 0.5305], ["Ti", 0.5686, 0.9765, 0.7669], ["O", 0.7172, 0.324, 0.9284], ["O", 0.9895, 0.4715, 0.9262], ["O", 0.4769, 0.6812, 0.5557], ["O", 0.6063, 0.598, 0.48], ["O", 0.6089, 0.1383, 0.4801], ["O", 0.2223, 0.9698, 0.8376], ["O", 0.655, 0.8498, 0.6659], ["Ti", 0.1681, 0.4555, 0.8204], ["O", 0.2308, 0.9553, 0.6446], ["Ti", 0.1978, 0.1099, 0.6524], ["O", 0.3308, 0.5005, 0.7163], ["Ti", 0.8081, 0.7706, 0.7765], ["Ti", 0.2371, 0.9583, 0.7743], ["O", 0.6205, 0.9555, 0.5783], ["O", 0.0021, 0.7084, 0.9474], ["O", 0.4334, 0.0573, 0.8802], ["O", 0.181, 0.542, 0.6582], ["Ti", 0.7149, 0.6709, 0.6651], ["O", 0.5407, 0.2291, 0.6828], ["Ti", 0.86, 0.3754, 0.9385], ["O", 0.3094, 0.842, 0.5734], ["O", 0.8234, 0.1748, 0.8124], ["O", 0.8729, 0.9271, 0.6929], ["Ti", 0.2129, 0.8265, 0.6876], ["Ti", 0.0604, 0.4451, 0.6727], ["O", 0.4636, 0.8085, 0.6193], ["O", 0.4412, 0.0219, 0.513], ["O", 0.7347, 0.707, 0.7345], ["O", 0.3527, 0.2719, 0.7502], ["O", 0.1907, 0.2003, 0.6087], ["O", 0.3746, 0.884, 0.9847], ["O", 0.6361, 0.6203, 0.9911], ["O", 0.53, 0.4603, 0.8345], ["Ti", 0.9772, 0.4283, 0.5668], ["O", 0.4958, 0.8389, 0.8482], ["O", 0.2356, 0.7306, 0.6391], ["Ti", 0.6559, 0.1906, 0.9289], ["O", 0.5185, 0.7384, 0.9437], ["O", 0.3203, 0.1945, 0.9244], ["O", 0.5508, 0.476, 0.92], ["O", 0.0324, 0.1579, 0.8164], ["O", 0.799, 0.1013, 0.5662], ["O", 0.9358, 0.6059, 0.8647], ["O", 0.6186, 0.4709, 0.562], ["O", 0.1153, 0.1129, 0.8903], ["O", 0.2924, 0.2076, 0.5281], ["O", 0.1308, 0.6355, 0.4805], ["O", 0.9362, 0.2892, 0.7493], ["Ti", 0.9467, 0.8246, 0.6474], ["Ti", 0.9702, 0.2757, 0.8525], ["Ti", 0.9163, 0.0091, 0.5656], ["O", 0.7888, 0.704, 0.9198], ["Zr", 0.6065, 0.7928, 0.5762], ["Ti", 0.4251, 0.1321, 0.5469], ["O", 0.7003, 0.0735, 0.645], ["O", 0.3354, 0.8378, 0.8932], ["O", 0.5112, 0.8528, 0.735], ["O", 0.053, 0.3037, 0.5527], ["Ti", 0.1823, 0.1573, 0.9373], ["O", 0.8918, 0.9107, 0.6069], ["Ti", 0.3129, 0.61, 0.6765], ["O", 0.183, 0.0498, 0.9722], ["O", 0.5572, 0.1808, 0.5683], ["O", 0.0455, 0.497, 0.6096], ["Zr", 0.8054, 0.9861, 0.9037]]}, "structure_after_r2scan": {"lattice_angstrom": [[12.272, 0.0, 0.0], [0.0, 12.272, 0.0], [0.0, 0.0, 32.786]], "sites_fractional": [["Ga", 0.012, 0.0242, 0.4729], ["Ga", 0.2323, 0.2013, 0.4742], ["Ga", 0.0235, 0.5268, 0.471], ["Ga", 0.2096, 0.7162, 0.4542], ["Ga", 0.5216, 0.0285, 0.464], ["Ga", 0.7213, 0.2249, 0.4713], ["Ga", 0.5011, 0.5, 0.4507], ["Ga", 0.7025, 0.7104, 0.4729], ["Sb", 0.1274, 0.3669, 0.43], ["Sb", 0.3701, 0.1211, 0.4192], ["Sb", 0.1156, 0.8848, 0.4225], ["Sb", 0.3693, 0.6286, 0.4137], ["Sb", 0.6299, 0.3627, 0.4174], ["Sb", 0.8744, 0.1302, 0.4251], ["Sb", 0.6227, 0.8692, 0.4249], ["Sb", 0.8669, 0.6232, 0.4271], ["Ga", 0.0011, 0.2529, 0.3772], ["Ga", 0.2468, 0.9961, 0.3734], ["Ga", 0.9912, 0.7482, 0.3768], ["Ga", 0.2406, 0.488, 0.3749], ["Ga", 0.4953, 0.2477, 0.3728], ["Ga", 0.7521, 0.9982, 0.3774], ["Ga", 0.5034, 0.7568, 0.3729], ["Ga", 0.7523, 0.5005, 0.3749], ["Sb", 0.125, 0.125, 0.3275], ["Sb", 0.375, 0.375, 0.3275], ["Sb", 0.125, 0.625, 0.3275], ["Sb", 0.375, 0.875, 0.3275], ["Sb", 0.625, 0.125, 0.3275], ["Sb", 0.875, 0.375, 0.3275], ["Sb", 0.625, 0.625, 0.3275], ["Sb", 0.875, 0.875, 0.3275], ["Ga", 0.0, 0.0, 0.2807], ["Ga", 0.25, 0.25, 0.2807], ["Ga", 0.0, 0.5, 0.2807], ["Ga", 0.25, 0.75, 0.2807], ["Ga", 0.5, 0.0, 0.2807], ["Ga", 0.75, 0.25, 0.2807], ["Ga", 0.5, 0.5, 0.2807], ["Ga", 0.75, 0.75, 0.2807], ["Sb", 0.125, 0.375, 0.2339], ["Sb", 0.375, 0.125, 0.2339], ["Sb", 0.125, 0.875, 0.2339], ["Sb", 0.375, 0.625, 0.2339], ["Sb", 0.625, 0.375, 0.2339], ["Sb", 0.875, 0.125, 0.2339], ["Sb", 0.625, 0.875, 0.2339], ["Sb", 0.875, 0.625, 0.2339], ["Ga", 0.0, 0.25, 0.1872], ["Ga", 0.25, 0.0, 0.1872], ["Ga", 0.0, 0.75, 0.1872], ["Ga", 0.25, 0.5, 0.1872], ["Ga", 0.5, 0.25, 0.1872], ["Ga", 0.75, 0.0, 0.1872], ["Ga", 0.5, 0.75, 0.1872], ["Ga", 0.75, 0.5, 0.1872], ["Sb", 0.125, 0.125, 0.1404], ["Sb", 0.375, 0.375, 0.1404], ["Sb", 0.125, 0.625, 0.1404], ["Sb", 0.375, 0.875, 0.1404], ["Sb", 0.625, 0.125, 0.1404], ["Sb", 0.875, 0.375, 0.1404], ["Sb", 0.625, 0.625, 0.1404], ["Sb", 0.875, 0.875, 0.1404], ["Ga", 0.0086, 0.991, 0.0937], ["Ga", 0.2534, 0.2459, 0.0956], ["Ga", 0.9988, 0.5078, 0.0934], ["Ga", 0.2503, 0.7402, 0.0908], ["Ga", 0.5054, 0.0011, 0.0918], ["Ga", 0.7582, 0.2421, 0.0925], ["Ga", 0.504, 0.4992, 0.0919], ["Ga", 0.747, 0.7529, 0.0924], ["Sb", 0.1365, 0.3816, 0.0507], ["Sb", 0.3758, 0.1282, 0.0475], ["Sb", 0.1191, 0.8627, 0.0436], ["Sb", 0.3837, 0.6267, 0.0417], ["Sb", 0.6332, 0.3698, 0.0471], ["Sb", 0.8977, 0.1216, 0.0461], ["Sb", 0.6293, 0.8783, 0.0414], ["Sb", 0.8849, 0.6443, 0.0455], ["Ga", 0.022, 0.262, 0.0021], ["Ga", 0.2747, 0.9709, 0.0067], ["Ga", 0.964, 0.7931, 0.9873], ["Ga", 0.2835, 0.4659, 0.0013], ["Ga", 0.4829, 0.2726, 0.0019], ["Ga", 0.7848, 0.9884, 0.9998], ["Ga", 0.4748, 0.7838, 0.9948], ["Ga", 0.7441, 0.5221, 0.0095], ["Ti", 0.449, 0.0951, 0.687], ["Ti", 0.376, 0.9257, 0.8551], ["Zr", 0.7962, 0.3195, 0.7755], ["O", 0.7046, 0.8654, 0.8781], ["O", 0.9151, 0.2537, 0.9002], ["O", 0.8894, 0.3205, 0.9852], ["Ti", 0.5985, 0.2923, 0.7225], ["O", 0.5255, 0.4088, 0.7457], ["O", 0.1443, 0.336, 0.7031], ["O", 0.093, 0.1213, 0.6884], ["O", 0.379, 0.5898, 0.8988], ["O", 0.8271, 0.4092, 0.5879], ["O", 0.5595, 0.6646, 0.6913], ["Ti", 0.3735, 0.1433, 0.7847], ["Ti", 0.3949, 0.453, 0.9213], ["O", 0.748, 0.2932, 0.5201], ["Ti", 0.3543, 0.9191, 0.611], ["Ti", 0.5797, 0.706, 0.7459], ["O", 0.3698, 0.0542, 0.5914], ["Ti", 0.7249, 0.9546, 0.6807], ["Ti", 0.4923, 0.8051, 0.6752], ["O", 0.1472, 0.3259, 0.7801], ["O", 0.9067, 0.9905, 0.8584], ["Ti", 0.441, 0.7227, 0.8944], ["O", 0.6999, 0.3055, 0.8341], ["O", 0.4407, 0.4661, 0.5024], ["Ti", 0.3457, 0.6856, 0.5889], ["O", 0.6859, 0.7548, 0.5256], ["O", 0.2878, 0.1753, 0.8368], ["O", 0.2695, 0.9083, 0.7213], ["Zr", 0.6515, 0.6036, 0.9304], ["O", 0.0054, 0.5258, 0.7071], ["O", 0.3157, 0.1415, 0.6771], ["Ti", 0.9751, 0.9006, 0.737], ["Ti", 0.4614, 0.4795, 0.7869], ["O", 0.387, 0.9674, 0.7957], ["O", 0.7357, 0.3364, 0.7089], ["O", 0.849, 0.7098, 0.6621], ["O", 0.7361, 0.5108, 0.6601], ["Zr", 0.069, 0.1968, 0.7435], ["O", 0.9444, 0.7274, 0.7525], ["O", 0.4547, 0.9571, 0.663], ["O", 0.731, 0.4909, 0.8745], ["O", 0.9344, 0.3513, 0.6594], ["Ti", 0.1261, 0.6152, 0.61], ["O", 0.1069, 0.2733, 0.9531], ["Ti", 0.1279, 0.1752, 0.5561], ["O", 0.4627, 0.076, 0.7424], ["O", 0.6463, 0.8138, 0.7866], ["Ti", 0.1632, 0.0907, 0.8392], ["O", 0.9767, 0.0456, 0.7521], ["O", 0.3602, 0.7386, 0.6904], ["O", 0.4023, 0.3866, 0.9779], ["O", 0.6164, 0.0227, 0.8094], ["O", 0.5014, 0.6208, 0.7802], ["Ti", 0.0554, 0.6256, 0.743], ["O", 0.099, 0.8785, 0.77], ["Ti", 0.9, 0.0396, 0.8056], ["Ti", 0.2587, 0.3732, 0.7411], ["Ti", 0.4008, 0.1959, 0.878], ["O", 0.1715, 0.6833, 0.7169], ["Ti", 0.1273, 0.4243, 0.9108], ["O", 0.1687, 0.5135, 0.8692], ["O", 0.034, 0.0695, 0.5737], ["O", 0.3069, 0.4528, 0.7948], ["O", 0.8569, 0.9008, 0.7794], ["O", 0.8707, 0.9004, 0.9632], ["O", 0.5456, 0.185, 0.963], ["O", 0.0975, 0.5468, 0.7876], ["O", 0.6724, 0.6779, 0.6112], ["Ti", 0.7021, 0.3385, 0.5685], ["O", 0.0286, 0.7235, 0.6143], ["Ti", 0.6171, 0.3849, 0.8722], ["O", 0.2058, 0.0888, 0.7723], ["Ti", 0.826, 0.5249, 0.8338], ["O", 0.37, 0.353, 0.8844], ["Ti", 0.7865, 0.3731, 0.6531], ["Ti", 0.6588, 0.0763, 0.5893], ["O", 0.5568, 0.2342, 0.8827], ["O", 0.8, 0.5065, 0.9521], ["O", 0.0564, 0.8482, 0.6871], ["O", 0.3889, 0.5803, 0.6299], ["O", 0.9349, 0.9524, 0.5127], ["O", 0.7022, 0.2818, 0.6224], ["Ti", 0.6409, 0.1614, 0.8309], ["O", 0.6571, 0.9942, 0.7277], ["O", 0.6494, 0.2256, 0.7667], ["O", 0.116, 0.1183, 0.4968], ["O", 0.1111, 0.327, 0.8629], ["O", 0.9064, 0.3753, 0.8278], ["Ti", 0.6388, 0.7733, 0.8443], ["O", 0.4812, 0.1893, 0.8168], ["O", 0.7707, 0.6807, 0.8212], ["O", 0.2273, 0.6135, 0.5693], ["Ti", 0.9082, 0.6111, 0.9193], ["O", 0.5842, 0.6604, 0.8737], ["O", 0.7849, 0.4811, 0.7819], ["O", 0.9666, 0.495, 0.5218], ["O", 0.7424, 0.066, 0.9523], ["O", 0.237, 0.4701, 0.9458], ["O", 0.7041, 0.095, 0.879], ["Ti", 0.5359, 0.5433, 0.5293], ["Ti", 0.5575, 0.9589, 0.7662], ["O", 0.7168, 0.3104, 0.9254], ["O", 0.9896, 0.4612, 0.9253], ["O", 0.4743, 0.6677, 0.5544], ["O", 0.6063, 0.5888, 0.4812], ["O", 0.6187, 0.1261, 0.4813], ["O", 0.2179, 0.9533, 0.8364], ["O", 0.6503, 0.8342, 0.666], ["Ti", 0.1674, 0.4458, 0.8193], ["O", 0.2278, 0.9411, 0.6427], ["Ti", 0.1939, 0.0954, 0.6511], ["O", 0.3231, 0.4876, 0.7148], ["Ti", 0.8032, 0.754, 0.7747], ["Ti", 0.2328, 0.9415, 0.773], ["O", 0.6055, 0.944, 0.5779], ["O", 0.9988, 0.699, 0.9458], ["O", 0.4295, 0.0424, 0.8792], ["O", 0.1776, 0.5265, 0.655], ["Ti", 0.7099, 0.6559, 0.6635], ["O", 0.5365, 0.2118, 0.6816], ["Ti", 0.8585, 0.3643, 0.9367], ["O", 0.3096, 0.8302, 0.5714], ["O", 0.8077, 0.1486, 0.8077], ["O", 0.8673, 0.9136, 0.6924], ["Ti", 0.2076, 0.8124, 0.6853], ["Ti", 0.0573, 0.4293, 0.6703], ["O", 0.4587, 0.7929, 0.6185], ["O", 0.4388, 0.0246, 0.5121], ["O", 0.7294, 0.6895, 0.7327], ["O", 0.3472, 0.2584, 0.7499], ["O", 0.1864, 0.1848, 0.6077], ["O", 0.3743, 0.8856, 0.9829], ["O", 0.6337, 0.6071, 0.9894], ["O", 0.5277, 0.4411, 0.833], ["Ti", 0.9655, 0.4167, 0.5659], ["O", 0.493, 0.825, 0.8472], ["O", 0.2321, 0.7167, 0.6371], ["Ti", 0.6534, 0.1772, 0.9281], ["O", 0.5179, 0.7328, 0.9424], ["O", 0.3214, 0.1803, 0.9243], ["O", 0.551, 0.4604, 0.9186], ["O", 0.027, 0.145, 0.8165], ["O", 0.7902, 0.0866, 0.5648], ["O", 0.9325, 0.59, 0.8636], ["O", 0.6084, 0.4506, 0.5621], ["O", 0.1141, 0.1009, 0.8898], ["O", 0.2876, 0.2022, 0.5291], ["O", 0.1261, 0.6285, 0.482], ["O", 0.9323, 0.2698, 0.7486], ["Ti", 0.9412, 0.8118, 0.6457], ["Ti", 0.977, 0.2655, 0.8524], ["Ti", 0.9095, 0.9961, 0.5636], ["O", 0.7856, 0.692, 0.9187], ["Zr", 0.6018, 0.7798, 0.5743], ["Ti", 0.4199, 0.1287, 0.5472], ["O", 0.6927, 0.0571, 0.6438], ["O", 0.3318, 0.8237, 0.8923], ["O", 0.5048, 0.834, 0.734], ["O", 0.0444, 0.2932, 0.553], ["Ti", 0.1813, 0.1496, 0.9367], ["O", 0.8859, 0.897, 0.6054], ["Ti", 0.3087, 0.5958, 0.6744], ["O", 0.1773, 0.0489, 0.9737], ["O", 0.5564, 0.1767, 0.5679], ["O", 0.0362, 0.4862, 0.6082], ["Zr", 0.8022, 0.9697, 0.9035]]}, "definitions": "The barrier for holes is the channel's valence edge less the insulator's, and that for electrons is the insulator's conduction edge less the channel's. By our own rule, the glass's valence edge passes over one filled level for every 20 anions, which in oxides usually puts it 0.2 to 0.7 eV under the highest, and with nitrogen can put it further. Its conduction edge passes over up to as many empty levels that are spread over fewer than ten atoms.", "run_times": ["r²SCAN and HSE06 on the channel's crystal in our DFT code (8 atoms): 64 s on 16 vCPUs (AMD EPYC).", "melt, quench and vibrations of the glass with PET-MAD, 6 runs (102 atoms): 1,871 to 3,181 s each on 4 vCPUs (AMD EPYC).", "r²SCAN relaxation of the glass in our DFT code, 6 runs (102 atoms): 281 to 571 s each on 16 vCPUs (AMD EPYC, Intel Xeon).", "levels of the glass in our DFT code, once with HSE06 and twice with dielectric-dependent PBE0, 6 runs (102 atoms): 290 to 470 s each on 16 vCPUs (AMD EPYC, Intel Xeon).", "melt and quench of the insulator on the channel with PET-MAD, 10 runs (256 atoms): 940 to 3,460 s each on 16 vCPUs (AMD EPYC, Intel Xeon).", "r²SCAN relaxation of the stack in our DFT code, 10 runs (256 atoms): 298 to 806 s each on 16 vCPUs (AMD EPYC, Intel Xeon)."]}